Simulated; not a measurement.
{"film": "amorphous Y₂Si₂O₇", "guest": "W", "charge": "0", "method": "Plane-wave PAW DFT in our DFT code, at Γ, in fixed periodic cells with one added atom of the guest. Many starts were proposed by a learned potential, and r²SCAN found every structure here, with a cutoff of 330 eV, coarse grids and a held total spin. Energies are single points at those structures, with a free spin and the program's search for lower electronic states, in r²SCAN, r²SCAN+rVV10 and PBEsol at 570 eV, and in HSE06 and DD-PBE0 at 510 eV. (The cutoffs are smooth, and the program's warnings quote their upper ends, 10% higher.) Another method may prefer another site, spin or path than r²SCAN's. DD-PBE0 is PBE0 with 1/ε∞ of exact exchange, here 0.32. A full shell with a wide gap was tested for a magnetic state only in r²SCAN. There is no spin–orbit coupling, and no thermal or zero-point term. A cell's highest filled and lowest empty Kohn–Sham levels are given where they lie at the guest, shifted for its images, which can put them outside the gap.", "cells": "The film is modelled by 5 periodic cells, with no surface, which were chosen from 8 for a low energy and a wide gap. They were quenched from the melt, with springs to keep hot anions from pairing: 5 by the learned potential NEP89, under 1 GPa, at a median of about 9 K/ps. The learned potential PET-MAD-S 1.6 then annealed each briefly and kept whichever of 210 or more local disturbances lowered it, and r²SCAN+rVV10 relaxed it to zero stress. This record uses 2 of them.", "check_against_measurements": "This film and charge haven't been checked. In the method's main check, which it missed, singly charged ions' barriers in SiO₂ and As₂Se₃ were about a quarter too low. Six looser comparisons were from 56% too low to 31% too high, and four disputed or doubtful measurements were missed by factors of 2 to 9.", "known_errors": "Cells' barriers scatter by a median 21% of their mean. A missed chain leaves a barrier too high, and a missed site too low. Searched twice as hard from another seed, 11 barriers under 2.8 eV moved by a mean of 7% (37% at worst). Higher ones are usually too high: 11 moved by a mean of 12% (39% at worst), mostly downwards. The RPA, at r²SCAN's structures, differed from 113 full shells' barriers by a mean of 4%, and VASP's r²SCAN from 14 barriers by 1%. In cells four times as large, 9 barriers at charge +1 moved by a mean of 1.4%, and 3 other saddles weren't found again. Real films have rarer and deeper traps, and other defects, than a few small cells do.", "film_alone": {"atoms_in_a_cell": {"O": 70, "Si": 20, "Y": 20}, "density_g_per_cm3": 4.04, "r²SCAN_permittivity_at_Γ_as_a_median_of_three_cells": {"static": 10.99, "optical": 3.09}, "gap_at_Γ_eV": {"r²SCAN": 4.9, "r²SCAN+rVV10": 4.79, "PBEsol": 4.26, "HSE06": 6.02, "DD-PBE0": 7.46}}, "definitions": "A cell's barrier is the highest top on the lowest chain of hops found that takes the guest from its lowest site to a site at least 10 Å away, and counts from the lowest site. The search, in r²SCAN, pulled the guest from the low sites in many directions, ran elastic bands between some of them, converged the saddles that mattered, and relaxed to both sides of each. The other methods were run only at the first site and r²SCAN's one or two highest tops, so they can miss their own highest. It's that atom's own barrier, with no field and no other defect. The charge is the whole cell's, and the barrier has no correction for its images. The film's strain energy is that of its atoms as they stand, with the guest taken away, over the untouched film. Its lasting change compares the last site with the first, each emptied and relaxed. Two of the film's atoms count as bonded up to 0.33 Å over their covalent radii's sum, unless both are Si, Ge, B or P and they share two or more N, O or C neighbours. A bond is listed as broken or made only if their distance also changes by over 0.5 Å, and a metal's contacts with metals, Si or Ge aren't listed.", "this_charge's_mean_energy_over_the_stablest_at_mid-gap_eV": {"r²SCAN": 2.63, "HSE06": 3.71}, "mean_barrier_eV": {"r²SCAN": 3.79, "r²SCAN+rVV10": 3.8, "PBEsol": 3.61, "HSE06": 3.75, "DD-PBE0": 3.82}, "methods_spread_percent_of_r²SCAN's": 6, "methods_agree_on_the_cells'_order": true, "rates": {"about": "log₁₀ of the rate a second of such a move, from each method's mean barrier, with an assumed prefactor of 10¹³ a second, no field, and the film and the charge unchanged. An error of 0.2 eV is 1.5 powers of ten at 400 °C.", "100 °C": {"r²SCAN": -38.2, "r²SCAN+rVV10": -38.3, "PBEsol": -35.8, "HSE06": -37.6, "DD-PBE0": -38.6, "r²SCAN's_slowest_and_fastest_cells": [-40.8, -35.7]}, "400 °C": {"r²SCAN": -15.4, "r²SCAN+rVV10": -15.5, "PBEsol": -14.0, "HSE06": -15.1, "DD-PBE0": -15.6, "r²SCAN's_slowest_and_fastest_cells": [-16.8, -14.0]}}, "by_cell": {"cell 1": {"search": "650 pulls (102 of them drawing together atoms of the film that had lost a bond) and 24 bands met 428 sites and 42 converged saddles, in 31,217 force calls, of which the last 7,744 gained little or nothing.", "barrier_eV": {"r²SCAN": 3.98, "r²SCAN+rVV10": 3.97, "PBEsol": 3.79, "HSE06": 3.99, "DD-PBE0": 3.98}, "r²SCAN": {"lowest_site": {"film's_bonds_changed": {"broken": {"Y–O": 10, "Si–O": 1}, "made": {"Y–O": 8}}, "neighbours_Å": "O 1.98, O 2.18, O 2.18, O 2.31, Si 2.35", "guest's_Bader_charge_e": 1.05, "cell's_moment_μB": 2.0, "guest's_Hirshfeld_moment_μB": 1.45, "highest_filled_level": {"over_the_film's_valence_edge_eV": 3.43, "share_on_the_guest": 0.64}, "lowest_empty_level": {"over_the_film's_valence_edge_eV": 4.76, "share_on_the_guest": 0.42}, "film's_strain_energy_eV": 7.34, "atoms_within_3.6_Å_of_the_guest_xyz": "O 1.83 -0.72 -0.16; O -0.02 -1.25 1.78; O -2.13 0.37 -0.31; O -0.03 0.36 -2.29; Si 0.90 1.93 1.01; Y -0.93 0.38 3.01; Si -3.06 0.64 0.98; Si -0.52 -2.78 1.78; O -0.14 3.21 1.09; Y 2.26 -1.11 -2.29; Si 0.90 1.56 -2.90; O 2.35 2.56 0.55; O -2.82 -0.46 2.10; O 1.09 1.91 2.78"}, "highest_top": {"distance_from_the_lowest_site_Å": 3.3, "film's_bonds_changed_since_then": {"broken": {"Y–O": 6, "Si–O": 1}, "made": {"Y–O": 6, "Si–O": 1}}, "neighbours_Å": "O 1.97, O 2.05, O 2.30, Si 2.44, O 2.48, O 2.78, Y 3.02", "guest's_Bader_charge_e": 0.97, "cell's_moment_μB": 2.0, "guest's_Hirshfeld_moment_μB": 1.4, "highest_filled_level": {"over_the_film's_valence_edge_eV": 2.91, "share_on_the_guest": 0.55}, "lowest_empty_level": {"over_the_film's_valence_edge_eV": 4.37, "share_on_the_guest": 0.41}, "film's_strain_energy_eV": 8.24, "atoms_within_3.6_Å_of_the_guest_xyz": "O 0.15 1.96 -0.05; O -0.67 -1.03 1.63; O 2.19 -0.24 -0.63; Si 0.07 0.47 -2.40; O 1.20 0.76 2.04; O -2.24 1.05 1.26; Si 1.15 2.23 1.23; Si 0.10 -0.18 2.83; Y -2.08 -1.13 -1.88; O -1.00 -2.73 -0.88; O 1.07 1.74 -2.59; O 0.55 -0.94 -3.14; Y 0.48 -3.00 1.36; O 2.41 -1.74 1.61; Si 3.24 -1.04 0.40; O -1.40 0.84 -3.04"}, "hops": [{"top_eV": 3.47, "neighbours_at_the_top_Å": "O 2.05, O 2.19, O 2.25, O 2.28, Si 2.30, O 2.60, Y 2.95", "next_site_eV": 2.01, "neighbours_there_Å": "O 2.07, O 2.14, O 2.16, O 2.20, O 2.36, Si 2.51", "guest_moves_Å": 3.9, "film's_largest_move_Å": 1.8, "lesser_sites_passed": 2}, {"top_eV": 3.98, "neighbours_at_the_top_Å": "O 1.97, O 2.05, O 2.30, Si 2.44, O 2.48, O 2.78, Y 3.02", "next_site_eV": 1.64, "neighbours_there_Å": "O 2.09, O 2.17, O 2.17, O 2.27, Si 2.48", "guest_moves_Å": 2.2, "film's_largest_move_Å": 3.3}, {"top_eV": 3.38, "top_is": "the highest point of a pull or a band, as no saddle converged", "neighbours_at_the_top_Å": "O 1.96, O 2.05, O 2.11, O 2.26, Si 3.23", "next_site_eV": 1.61, "neighbours_there_Å": "O 2.01, O 2.09, O 2.16, O 2.18, Si 2.41", "guest_moves_Å": 2.0, "film's_largest_move_Å": 1.1, "lesser_sites_passed": 4}, {"top_eV": 2.58, "top_is": "the highest point of a pull or a band, as no saddle converged", "neighbours_at_the_top_Å": "O 2.07, O 2.08, O 2.17, O 2.70, Si 2.98, Y 3.69", "next_site_eV": 1.66, "neighbours_there_Å": "O 2.08, O 2.10, O 2.15, O 2.25", "guest_moves_Å": 0.8, "film's_largest_move_Å": 1.1}, {"top_eV": 3.74, "neighbours_at_the_top_Å": "O 1.96, O 2.16, O 2.28, O 2.70, Y 2.96, Y 3.48", "next_site_eV": 2.41, "neighbours_there_Å": "O 2.04, O 2.20, O 2.21, O 2.28, Si 2.50, Y 2.99", "guest_moves_Å": 4.7, "film's_largest_move_Å": 3.8, "lesser_sites_passed": 5}, {"top_eV": 3.96, "neighbours_at_the_top_Å": "O 1.98, O 1.99, Y 2.91, Y 2.99", "next_site_eV": 1.84, "neighbours_there_Å": "O 2.08, O 2.14, O 2.19, Si 2.39, O 2.43", "guest_moves_Å": 3.4, "film's_largest_move_Å": 1.3, "lesser_sites_passed": 3}], "film's_bonds_changed_at_the_end": {"broken": {"Si–O": 1, "Y–O": 9}, "made": {"Y–O": 9, "Si–O": 1}}, "lasting_change_in_the_film_eV": 0.26}}, "cell 2": {"search": "16 paths that a learned potential proposed, 855 pulls (317 of them drawing together atoms of the film that had lost a bond) and 27 bands met 573 sites and 76 converged saddles, in 46,616 force calls, of which the last 3,913 gained little or nothing. It had gone on from a lower site that was found after it first ended.", "barrier_eV": {"r²SCAN": 3.61, "r²SCAN+rVV10": 3.63, "PBEsol": 3.44, "HSE06": 3.51, "DD-PBE0": 3.66}, "r²SCAN": {"lowest_site": {"film's_bonds_changed": {"broken": {"Y–O": 21, "Si–O": 3}, "made": {"Y–O": 23, "Si–O": 3}}, "neighbours_Å": "O 2.08, O 2.09, O 2.11, O 2.21, Si 2.45, O 2.80", "guest's_Bader_charge_e": 1.29, "cell's_moment_μB": 2.0, "guest's_Hirshfeld_moment_μB": 1.54, "highest_filled_level": {"over_the_film's_valence_edge_eV": 2.73, "share_on_the_guest": 0.46}, "lowest_empty_level": {"over_the_film's_valence_edge_eV": 4.04, "share_on_the_guest": 0.49}, "film's_strain_energy_eV": 8.88, "atoms_within_3.6_Å_of_the_guest_xyz": "O 0.24 -1.89 0.82; O -1.98 -0.42 -0.50; O 1.59 0.22 1.37; O -0.87 1.91 -0.68; Si 1.86 0.11 -1.59; O -0.91 -0.18 2.64; O 3.09 -0.20 -0.46; Si -3.38 0.04 0.19; Si -1.35 3.09 0.32; Y -2.25 0.85 -2.40; Si 3.17 0.88 0.88; Si 0.52 -3.38 0.25; Y 1.02 2.98 -1.61"}, "highest_top": {"distance_from_the_lowest_site_Å": 10.7, "film's_bonds_changed_since_then": {"broken": {"Y–O": 12}, "made": {"Y–O": 9}}, "neighbours_Å": "O 2.17, O 2.17, O 2.20, O 2.20, O 2.26, O 2.53, O 2.70, Y 2.86", "guest's_Bader_charge_e": 1.55, "cell's_moment_μB": 2.0, "guest's_Hirshfeld_moment_μB": 1.61, "highest_filled_level": {"over_the_film's_valence_edge_eV": 2.98, "share_on_the_guest": 0.65}, "film's_strain_energy_eV": 9.38, "atoms_within_3.6_Å_of_the_guest_xyz": "O 0.56 2.09 0.23; O -1.64 -1.26 0.66; O 0.82 -1.51 -1.37; O -0.68 0.32 -2.07; O 0.10 0.25 2.24; O 2.36 0.14 0.89; O -1.97 1.47 1.12; Si -0.01 -1.04 -2.66; Y 0.06 -2.10 1.95; Si -0.85 2.60 0.89; Si -3.27 -1.07 0.72; Si 3.27 -1.18 0.86"}, "hops": [{"top_eV": 3.44, "top_is": "the highest point of a pull or a band, as no saddle converged", "neighbours_at_the_top_Å": "O 1.79, O 2.06, O 2.22, O 2.28, Si 2.46", "next_site_eV": 1.32, "neighbours_there_Å": "O 1.82, O 1.93, O 2.15, O 2.17, Si 2.41", "guest_moves_Å": 0.9, "film's_largest_move_Å": 2.5, "lesser_sites_passed": 8}, {"top_eV": 3.24, "neighbours_at_the_top_Å": "O 1.93, O 2.14, O 2.15, O 2.18, O 2.44, Si 3.07, Si 3.19", "next_site_eV": 0.51, "neighbours_there_Å": "O 2.01, O 2.19, O 2.32, Si 2.34, O 2.38, O 2.40", "guest_moves_Å": 3.5, "film's_largest_move_Å": 2.7, "lesser_sites_passed": 3}, {"top_eV": 2.7, "neighbours_at_the_top_Å": "O 2.08, O 2.18, O 2.19, O 2.22, Si 2.51, Y 2.83", "next_site_eV": 0.92, "neighbours_there_Å": "O 1.99, O 2.07, O 2.13, Si 2.42, Si 2.54", "guest_moves_Å": 1.5, "film's_largest_move_Å": 1.5, "lesser_sites_passed": 7}, {"top_eV": 3.48, "top_is": "the highest point of a pull or a band, as no saddle converged", "neighbours_at_the_top_Å": "O 2.00, O 2.09, O 2.29, Si 2.38, O 2.39, O 2.42, Si 2.94", "next_site_eV": 1.05, "neighbours_there_Å": "O 1.81, O 1.89, O 2.09, Si 2.43, Si 2.55", "guest_moves_Å": 1.6, "film's_largest_move_Å": 2.6, "lesser_sites_passed": 10}, {"top_eV": 3.42, "top_is": "a site with next to no barrier beside it", "neighbours_at_the_top_Å": "O 2.17, O 2.18, O 2.23, O 2.23, O 2.32, Y 3.26", "next_site_eV": 0.38, "neighbours_there_Å": "O 1.98, O 2.03, O 2.29, Si 2.52, Y 3.17", "guest_moves_Å": 3.5, "film's_largest_move_Å": 2.0, "lesser_sites_passed": 11}, {"top_eV": 3.61, "neighbours_at_the_top_Å": "O 2.17, O 2.17, O 2.20, O 2.20, O 2.26, O 2.53, O 2.70, Y 2.86", "next_site_eV": 2.54, "neighbours_there_Å": "O 2.10, O 2.18, O 2.19, O 2.19, O 2.30, O 2.31", "guest_moves_Å": 3.8, "film's_largest_move_Å": 0.7, "lesser_sites_passed": 1}], "film's_bonds_changed_at_the_end": {"broken": {"Y–O": 8}, "made": {"Y–O": 6}}, "lasting_change_in_the_film_eV": -0.94}}}, "run_times": ["further relaxations at one charge, in r²SCAN at the searches' cutoff, in our DFT code, 2 runs (111 atoms): 144 to 233 s each on one H100.", "a stretch of the search for hops, in r²SCAN at the searches' cutoff, in our DFT code, 9 runs (111 atoms): 741 to 4,228 s each on one H100.", "searches for saddles and their ends with a learned potential, and not DFT, 6 runs (111 atoms): 358 to 842 s each on one shared H100.", "single points in r²SCAN, with the search for lower states, in our DFT code, 9 runs (110 to 111 atoms): 203 to 1,644 s each on 8 vCPUs (AMD EPYC 9755).", "single points in r²SCAN, then r²SCAN+rVV10, then PBEsol, with the search for lower states, in our DFT code, 6 runs (111 atoms): 325 to 771 s each on 8 vCPUs (AMD EPYC 9755).", "single points in HSE06, then DD-PBE0, with the search for lower states, in our DFT code, 6 runs (111 atoms): 32 to 65 s each on one H100.", "relaxations of the film with the guest taken out, in r²SCAN at the searches' cutoff, in our DFT code, 3 runs (110 atoms): 353 to 537 s each on 4 vCPUs (AMD EPYC 9755).", "saddles from proposed paths, in r²SCAN at the searches' cutoff, in our DFT code, 2 runs (111 atoms): 534 to 549 s each on one H100.", "bands that could complete a lower chain, in r²SCAN at the searches' cutoff, in our DFT code, 2 runs (111 atoms): 139 to 170 s each on one H100."]}